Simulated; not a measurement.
{"formula": "CdCr2O4", "space_group": "Fd-3m", "property": "the optical frequencies, with the atoms that move in each", "method": {"name": "lattice dynamics at Γ, starting from the crystal as relaxed in BLYP", "program": "our DFT code", "run_in": "BLYP", "as_run": ["Our DFT code calculated the vibrations at Γ by perturbation theory in BLYP, for the relaxed crystal, in its magnetic order and averaged over that order's domains."], "in_general": "The harmonic frequencies at the zone centre of the primitive cell are calculated in the ground state's own method and magnetic order, for a metal or an insulator. They leave out the longitudinal shift, anharmonicity and the rest of the zone, so they can't show that a crystal is stable. Against 15 or more crystals' measurements, r²SCAN's and HSE06's highest frequency was typically 2 or 3% off, more if soft. Our DFT code gives the force constants, or VASP the forces on displaced atoms, from which our own scripts take them. The scripts impose the crystal's symmetry and the acoustic sum rule, and find the modes."}, "notes": ["Our DFT code calculated the vibrations at Γ by perturbation theory in BLYP, for the relaxed crystal, in its magnetic order and averaged over that order's domains."], "structure": {"origin_choice": 2, "cell": {"a": 8.768}, "sites": [["Cd", "8a", 0.125, 0.125, 0.125], ["Cr", "16d", 0.5, 0.5, 0.5], ["O", "32e", 0.2689, 0.2689, 0.2689]], "relaxed_in": "BLYP", "starting_structure": "a measured one from the Crystallography Open Database"}, "values": {"lowest_optical_vibration_at_Γ_in_cm⁻¹": 124, "highest_vibration_at_Γ_without_the_longitudinal_shift_in_cm⁻¹": 631}, "notes_on_the_results": {"notes": ["Optical vibrations at Γ in cm⁻¹, each with the element that has the largest share of its kinetic energy: 124 (×3, 97% Cd), 138 (×3, 51% Cd), 194 (×3, 78% Cr), 262 (×2, 100% Cr), 320 (×3, 82% Cr), 360 (×3, 100% O), 365 (×3, 78% O), 398 (×2, 100% O), 406 (98% Cr), 407 (×3, 67% O), 416 (×2, 100% O), 442 (×3, 98% O), 540 (×3, 99% O), 540 (×3, 84% O), 604 (98% O), 631 (100% O). In a polar crystal these are the transverse frequencies.", "Each element's frequency in cm⁻¹, if one of its atoms moved in every primitive cell, all in step, with the other atoms held, as a root mean square over sites and directions: Cd 147, Cr 295 and O 443. The root mean square of all the frequencies at Γ, with the three acoustic ones as zero, is 374 cm⁻¹."]}, "run_times": {"this_calculation": ["Our DFT code, BLYP DFPT Γ-point phonons with their ground state (28 atoms, 75 k-points, spin-polarised): 13 min on 16 vCPUs (AMD EPYC)."]}}